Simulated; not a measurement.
{"formula": "NaCuPd2F8", "space_group": "C2/m", "property": "electric field gradients and quadrupole couplings", "method": {"name": "r²SCAN+U (U = 3 eV on Cu)", "program": "dft", "known_error": "In our tests on 74 crystals, none a known magnet or with a U, 83 quadrupole couplings lay typically 10% from the measured ones, but small ones can be far off, and in four salts with nearly degenerate d orbitals Fe's Mössbauer splittings were mostly 1.6 to 3 times too large."}, "notes": ["The gradients are for atoms at rest. Vzz is the tensor's principal value of largest size. A coupling is the size of eQVzz/h, for the isotope's tabulated quadrupole moment Q (Stone, IAEA, INDC(NDS)-0833, 2021). A site's number counts its element's sites in the structure's order.", "The gradients are those of the magnetic state, whose order, uneven filling of the orbitals or slight distortion can give a site a gradient or an asymmetry that the structure's symmetry forbids. Where it makes a site's atoms differ, the largest is given. An NQR line leaves out the hyperfine field of that order, which would split it.", "The remaining notes are on the crystal's structure and ground state.", "r²SCAN+U can choose the wrong magnetic order, or give one to a crystal that really has none.", "Where Cu is beyond divalent, the gap and the moments can be false: r²SCAN with a U gave both to LaCuO₃, whose films are paramagnetic metals (Wang et al., arXiv:2504.07369, 2025)."], "caution": "Some of these results are doubtful; see the notes after them.", "values": {"sites": {"Na": {"Vzz_1e21_V_per_m2": 1.08, "asymmetry": 0.69, "isotope": "23Na", "quadrupole_coupling_size_MHz": 2.7, "highest_NQR_line_MHz": 1.45}, "Cu": {"Vzz_1e21_V_per_m2": 27.8, "asymmetry": 0.17, "Vzz_axis": "towards a neighbouring F", "isotope": "63Cu", "quadrupole_coupling_size_MHz": 148, "highest_NQR_line_MHz": 74.3}, "Pd": {"Vzz_1e21_V_per_m2": null}, "F1": {"Vzz_1e21_V_per_m2": 13.6, "asymmetry": 0.82}, "F2": {"Vzz_1e21_V_per_m2": 18.8, "asymmetry": 0.25}, "F3": {"Vzz_1e21_V_per_m2": 16.2, "asymmetry": 0.35}}}, "structure": {"cell": {"a": 6.785, "b": 6.54, "c": 7.034, "beta": 94.92}, "sites": [["Na", "2a", 0, 0, 0], ["Cu", "2c", 0, 0, 0.5], ["Pd", "4i", 0.4869, 0, 0.7431], ["F", "4i", 0.2823, 0, 0.5184], ["F", "4i", 0.3231, 0, 0.0335], ["F", "8j", 0.0057, 0.1999, 0.2669]], "relaxed_in": "r²SCAN+U (U = 3 eV on Cu)", "starting_structure": "a calculated one from the Alexandria database"}, "ground_state": {"method": "r²SCAN+U", "program": "dft", "energy_above_hull_meV_per_atom": 58, "magnetic_order": "antiferromagnetic"}, "notes_on_the_results": {"notes": ["In 10²¹ V/m², Vzz comes out as −19.0 (asymmetry 0.05) at Pd. That isn't given as a value, since it's what is left of large parts that cancel, on which our codes have disagreed.", "By Löwdin's projections, Cu's d orbitals hold 9.14 electrons, and dxy + dx²−y² − (dxz + dyz)/2 − dz² is +0.78, with z along the axis of Vzz. These counts move charge from anions to cations, so they compare only between sites with like neighbours, and to about 0.03 electron. A positive imbalance makes Vzz more positive, but uneven p orbitals, which aren't counted, often outweigh it.", "Where the asymmetry is near 1, Vzz's sign and axis say little.", "The remaining notes are on the crystal's structure and ground state.", "The electrons with a U may settle in several states, and this is the lowest that a search found in this cell.", "The crystal has moments on Pd, which has no U, and in our tests on such compounds the gap in r²SCAN+U was typically a third of HSE06's."]}, "run_times": {"this_property": ["r²SCAN+U single point with electric field gradients (24 atoms, 128 k-points, spin-polarised): 84 s on 16 vCPUs (Intel Xeon).", "r²SCAN+U single point (24 atoms, 128 k-points, spin-polarised): 76 s on 16 vCPUs (Intel Xeon).", "Together these used 43 vCPU-minutes."]}}